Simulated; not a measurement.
{"material": "amorphous Sn₇₉Si₂₁ oxide", "family": "amorphous oxide semiconductors", "design": {"base": "Sn", "second": "Si", "second_percent": 21, "third": null, "third_percent": 0, "fourth": null, "fourth_percent": 0}, "nominal_atomic_percent": {"O": 66.67, "Si": 7.0, "Sn": 26.33}, "method": "One cell of this glass, which learned potentials quenched from the melt and DFT then relaxed. One cell's values scatter about the glass's. Springs kept the hot anions from pairing. So fast a quench leaves more disorder than a real glass has, and the composition may really crystallise or unmix. VASP then calculated the cells in r²SCAN+rVV10 at one k-point, without spin. A cell counts as relaxed if no force is over 0.15 eV/Å. A learned potential proposes how the ions follow a strain or a field, and directions in which it slides are pinned. That can leave one cell's modulus a fifth too high. The moduli are Voigt's averages, an upper bound. Neighbours are counted within 1.32 times the cation's usual distance to its three nearest anions, and their means are over the cations. The mean bond length averages each kind of bond's median. The formation energy is from the elements' crystals and molecules, whose runs had their own cutoff and k-meshes, with no correction. The electrons' responses are plain r²SCAN's. ε∞ is from our DFT code, by perturbation theory on a 3×3×3 mesh, with the cells as VASP had relaxed them. The ions' part of κ is VASP's, with Born charges from a finite field at one k-point. The spectrum is VASP's, of independent electrons on a 3×3×3 mesh, with the empty bands raised by HSE06's shift. Tauc's line is fitted where α is 30,000 to 200,000 per cm, and no gap is given where it ends well below the cells' lowest transitions. The index is at 633 nm, from our DFT code's ε∞, with that spectrum's dispersion.", "check_against_measurements": {"summary": "Against measurements on dense films and bulk glasses of oxides and oxynitrides, this method's mean error, and its root-mean-square error in a change, were: density 1% low and 5% (45 cases); Young's modulus 18% low and 21% (29 cases); index 1% high and 3% (34 cases); dielectric constant κ 3% low and 37% (76 cases); Tauc gap 13% low and 23% (31 cases, and 1 with no value). Over amorphous materials of all sorts, they were 1% high and 2% for 50 bond lengths, and 1% high and 13% for 53 coordination numbers. No formation energy or thermal conductivity was compared. Those cases had ε∞ from VASP's finite field at one k-point, so the index and κ with our DFT code's ε∞ haven't been compared with measurements.", "properties": {"density": {"bar": "met", "least_change_taken_as_resolved": "12%"}, "Young's modulus": {"bar": "missed, with an error in a change of 21% (23% among films), against a bar of 11% and 64% for predicting no change", "least_change_taken_as_resolved": "26%"}, "refractive index": {"bar": "missed, with an error in a change of 4.1% among films, against a bar of 3.5% and 19% for predicting no change", "least_change_taken_as_resolved": "7%"}, "dielectric constant κ": {"bar": "missed, with an error in a change of 37% (45% among films), against a bar of 15% and 90% for predicting no change", "least_change_taken_as_resolved": "57%"}, "mean bond length": {"bar": "missed, with an error in a change of 2.7% among films, against a bar of 2% and 22% for predicting no change", "least_change_taken_as_resolved": "4%"}, "mean coordination number": {"bar": "missed, with an error in a change of 13% (15% among films), against a bar of 10% and 69% for predicting no change", "least_change_taken_as_resolved": "17%"}}}, "atoms_in_the_cell": {"O": 66, "Si": 7, "Sn": 26}, "density_g_per_cm3": 5.411, "youngs_modulus_gpa": 100.049, "mean_coordination": 5.242, "mean_bond_length_angstrom": 1.986, "formation_energy_ev_per_atom": -1.921, "static_dielectric_constant": 10.845, "refractive_index": 1.944, "tauc_gap_ev": 2.946, "bulk_modulus_gpa": 84.716, "shear_modulus_gpa": 38.387, "electronic_dielectric_constant": 3.635, "hse06_gap_between_levels_at_gamma_ev": 2.759, "failures": [], "structure_from_the_learned_potential": {"cubic_cell_side_angstrom": 11.011, "positions_angstrom": {"O": [[0.668, 1.037, 1.277], [10.273, 8.818, 4.491], [8.207, 2.8, 9.817], [6.365, 6.16, 7.17], [10.384, 7.698, 10.377], [3.664, 6.472, 8.404], [2.464, 1.359, 9.211], [6.25, 4.438, 5.143], [3.569, 6.096, 1.954], [2.889, 8.027, 5.951], [1.917, 4.118, 7.661], [6.842, 1.937, 4.084], [10.307, 3.352, 6.48], [1.878, 5.03, 3.941], [10.34, 6.297, 4.308], [10.104, 7.594, 7.221], [0.646, 6.134, 1.652], [6.434, 10.794, 0.882], [1.064, 4.124, 10.119], [1.952, 7.447, 3.188], [2.402, 9.27, 8.567], [4.386, 1.917, 5.436], [10.781, 1.735, 8.78], [1.248, 10.073, 10.707], [2.41, 2.015, 3.167], [2.016, 6.538, 10.303], [6.457, 5.691, 2.251], [1.875, 0.158, 6.847], [7.641, 0.687, 7.711], [10.248, 10.279, 8.566], [5.041, 8.645, 7.458], [7.666, 9.152, 8.978], [5.837, 1.636, 9.864], [9.837, 2.961, 0.638], [8.933, 5.188, 0.627], [4.23, 9.77, 10.511], [3.742, 1.067, 0.592], [8.509, 4.481, 3.429], [3.802, 5.279, 5.673], [0.13, 9.708, 2.186], [6.662, 4.489, 10.693], [2.621, 10.085, 2.022], [9.369, 7.75, 1.832], [7.674, 8.926, 6.022], [3.232, 10.335, 4.779], [8.57, 5.48, 6.003], [9.366, 0.43, 10.987], [4.781, 0.056, 7.751], [5.078, 0.721, 3.021], [9.305, 1.093, 2.414], [7.269, 3.663, 7.416], [0.044, 0.614, 4.685], [5.037, 8.96, 2.788], [5.913, 10.675, 5.328], [7.88, 10.293, 3.393], [9.977, 5.188, 9.024], [7.787, 7.343, 3.986], [5.152, 7.661, 4.839], [7.401, 2.87, 1.535], [4.866, 3.694, 2.293], [1.897, 2.876, 5.312], [3.901, 4.051, 10.865], [10.972, 3.256, 3.596], [1.903, 3.992, 1.895], [4.406, 3.679, 8.235], [4.952, 7.12, 10.774]], "Si": [[1.25, 10.49, 1.224], [5.465, 1.06, 4.587], [8.299, 3.649, 0.272], [10.125, 1.443, 0.999], [2.102, 5.702, 2.442], [1.561, 3.438, 3.621], [7.081, 4.926, 6.439]], "Sn": [[3.485, 3.547, 6.409], [10.979, 5.832, 10.662], [1.945, 0.879, 4.935], [4.564, 6.807, 6.626], [4.218, 0.629, 9.605], [3.45, 8.414, 4.002], [7.239, 0.921, 2.216], [9.886, 10.558, 3.612], [8.364, 6.198, 2.337], [3.416, 7.964, 9.819], [9.095, 7.461, 5.575], [4.562, 10.385, 1.454], [5.09, 5.462, 0.798], [8.956, 0.914, 9.114], [11.009, 7.711, 2.899], [9.476, 8.424, 8.854], [6.567, 3.869, 3.314], [3.384, 9.782, 6.873], [0.007, 3.686, 8.291], [6.286, 3.341, 9.062], [9.961, 4.37, 4.872], [2.825, 4.834, 9.327], [1.097, 10.988, 8.863], [3.368, 2.755, 1.428], [6.594, 8.946, 4.254], [6.63, 9.98, 7.47]]}}, "structure_relaxed_by_dft": {"cubic_cell_side_angstrom": 11.002, "positions_angstrom": {"O": [[0.676, 1.05, 1.266], [10.259, 8.814, 4.494], [8.209, 2.808, 9.797], [6.362, 6.137, 7.182], [10.366, 7.68, 10.39], [3.663, 6.457, 8.404], [2.465, 1.371, 9.193], [6.244, 4.441, 5.129], [3.575, 6.123, 1.979], [2.889, 8.0, 5.943], [1.901, 4.115, 7.652], [6.84, 1.931, 4.074], [10.294, 3.345, 6.468], [1.876, 5.037, 3.952], [10.324, 6.293, 4.289], [10.103, 7.609, 7.225], [0.64, 6.144, 1.655], [6.442, 10.759, 0.892], [1.056, 4.105, 10.126], [1.934, 7.452, 3.192], [2.402, 9.254, 8.553], [4.371, 1.904, 5.43], [10.762, 1.726, 8.769], [1.241, 10.078, 10.681], [2.417, 2.022, 3.161], [2.0, 6.536, 10.294], [6.46, 5.688, 2.24], [1.879, 0.155, 6.838], [7.664, 0.68, 7.656], [10.239, 10.262, 8.572], [5.043, 8.627, 7.465], [7.661, 9.183, 8.988], [5.866, 1.611, 9.831], [9.836, 2.979, 0.638], [8.925, 5.195, 0.624], [4.227, 9.762, 10.501], [3.766, 1.08, 0.587], [8.506, 4.46, 3.42], [3.805, 5.262, 5.672], [0.118, 9.71, 2.179], [6.649, 4.488, 10.681], [2.612, 10.084, 2.01], [9.339, 7.762, 1.831], [7.661, 8.904, 6.029], [3.236, 10.305, 4.766], [8.57, 5.475, 6.004], [9.33, 0.45, 10.996], [4.772, 0.057, 7.733], [5.065, 0.718, 3.015], [9.309, 1.105, 2.425], [7.248, 3.631, 7.39], [0.079, 0.599, 4.671], [5.033, 8.946, 2.783], [5.904, 10.658, 5.324], [7.874, 10.292, 3.408], [9.966, 5.191, 9.007], [7.781, 7.328, 3.991], [5.16, 7.631, 4.833], [7.39, 2.866, 1.521], [4.86, 3.689, 2.289], [1.895, 2.874, 5.311], [3.882, 4.059, 10.86], [10.959, 3.255, 3.583], [1.905, 4.012, 1.902], [4.395, 3.654, 8.241], [4.94, 7.123, 10.772]], "Si": [[1.24, 10.487, 1.213], [5.463, 1.054, 4.579], [8.294, 3.651, 0.266], [10.12, 1.461, 1.004], [2.096, 5.716, 2.449], [1.559, 3.444, 3.622], [7.079, 4.913, 6.43]], "Sn": [[3.478, 3.536, 6.413], [10.95, 5.807, 10.668], [1.977, 0.88, 4.925], [4.569, 6.79, 6.626], [4.221, 0.632, 9.591], [3.459, 8.383, 3.997], [7.249, 0.916, 2.206], [9.877, 10.556, 3.622], [8.367, 6.19, 2.35], [3.407, 7.955, 9.807], [9.092, 7.457, 5.582], [4.558, 10.378, 1.454], [5.082, 5.462, 0.803], [8.936, 0.898, 9.106], [10.987, 7.721, 2.891], [9.46, 8.412, 8.869], [6.562, 3.863, 3.304], [3.384, 9.758, 6.86], [10.993, 3.675, 8.286], [6.286, 3.338, 9.051], [9.956, 4.368, 4.861], [2.804, 4.831, 9.321], [1.097, 10.985, 8.837], [3.356, 2.76, 1.423], [6.592, 8.932, 4.253], [6.62, 9.98, 7.455]]}}, "run_times": ["r²SCAN response to a field in our DFT code, 4 runs (99 to 102 atoms): 28 to 30 s each on one H100."]}